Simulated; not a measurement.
{"formula": "Rb4Mg2PbSn", "space_group": "Amm2", "property": "electric field gradients and quadrupole couplings", "method": {"name": "r²SCAN", "program": "dft", "known_error": "In our tests on 74 crystals, 83 quadrupole couplings of various elements lay typically 10% from the measured ones, and within 25% four times in five, though small ones can be far off."}, "notes": ["The gradients are for atoms at rest. Vzz is the tensor's principal value of largest size. A coupling is the size of eQVzz/h, for the isotope's tabulated quadrupole moment Q (Stone, IAEA, INDC(NDS)-0833, 2021). A site's number counts its element's sites in the structure's order.", "Spin–orbit coupling is left out, which can move the gradients at and beside Pb and Sn. In our tests it moved some heavy elements' by next to nothing, and Bi's in Bi₂Se₃ by over half.", "We haven't compared a gradient at Pb with measurement, so the known error doesn't cover it.", "The remaining notes are on the crystal's structure and ground state.", "Without spin–orbit coupling, the gap in r²SCAN of a compound of Pb, Bi or Po can be far wider than the real one, as it is in PbTe and Bi₂Te₃."], "caution": "Some of these results are doubtful; see the notes after them.", "values": {"sites": {"Rb1": {"Vzz_1e21_V_per_m2": -2.23, "asymmetry": 0.58, "isotope": "87Rb", "quadrupole_coupling_size_MHz": 7.19, "highest_NQR_line_MHz": 3.79}, "Rb2": {"Vzz_1e21_V_per_m2": -2.6, "asymmetry": 0.13, "isotope": "87Rb", "quadrupole_coupling_size_MHz": 8.39, "highest_NQR_line_MHz": 4.2}, "Mg": {"Vzz_1e21_V_per_m2": -3.86, "asymmetry": 0.11, "Vzz_axis": "along its bonds to Pb and Sn", "isotope": "25Mg", "quadrupole_coupling_size_MHz": 18.6, "highest_NQR_line_MHz": 5.55}, "Pb": {"Vzz_1e21_V_per_m2": 8.73, "asymmetry": 0.46}, "Sn": {"Vzz_1e21_V_per_m2": 2.54, "asymmetry": 0.87}}}, "structure": {"cell": {"a": 6.723, "b": 11.582, "c": 8.994}, "sites": [["Rb", "4d", 0, 0.1688, 0], ["Rb", "4e", 0.5, 0.1706, 0.2731], ["Mg", "4c", 0.2511, 0, 0.6397], ["Pb", "2a", 0, 0, 0.387], ["Sn", "2b", 0.5, 0, 0.8881]], "relaxed_in": "r²SCAN", "starting_structure": "a calculated one from the Open Quantum Materials Database"}, "ground_state": {"method": "r²SCAN", "program": "dft", "energy_above_hull_meV_per_atom": 0, "magnetic_order": "none"}, "notes_on_the_results": {"notes": ["Among the atoms of Mg, Vzz lies along 2 different directions.", "Where the asymmetry is near 1, Vzz's sign and axis say little."]}, "run_times": {"this_property": ["r²SCAN single point with electric field gradients (8 atoms, 144 k-points): 29 s on 4 vCPUs (Intel Xeon)."]}}